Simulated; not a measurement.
{"material": "amorphous SiO₂/largely crystalline HfO₂ with an oxide layer of 75% Zr and 25% Sn", "family": "dipole layers between amorphous silica and largely crystalline hafnia", "design": {"dopant": "Zr", "codopant": "Sn", "share": 25}, "added_cations_1e14_per_cm2": {"Sn": 1.81, "Zr": 5.44}, "method": "Learned potentials made this structure. NEP89 quenched the two films, and PET-MAD relaxed them, and then, with every mass set to 25 u, melted the middle of the stack at 5000 K, held it at 3200 K for 4.5 ps, cooled it to 1400 K in 9 ps and then to 100 K, and relaxed it. r²SCAN at 500 eV (PAW, Γ point, dipole correction) then relaxed it for up to 12 steps, towards 0.12 eV/Å. Atoms tagged 0 stayed where the potentials put them, and those tagged 2 moved as one body. The undoped stacks' and crystalline oxides' values were calculated beforehand in the DFT code, with the same PAW files. A threshold shift is the vacuum step of a blank, which is the same stack with a layer of HfO₂, less this stack's.", "check_against_measurements": "This method missed its check: for six elements, differences between mean shifts were 0.32 V off, where 0.25 was allowed and predicting no change gives 0.44. That supports a large change's direction, and not its size. The other quantities are unchecked. No measured shift was compared for Sn. No measured shift was compared for Zr.", "limits": "There is no silicon channel, gate metal or fixed charge, and the layer was put at the interface by hand. The potentials have no explicit long-range electrostatics. PET-MAD's energies favour large dipoles more than r²SCAN's do, so it probably exaggerates differences between layers. The slab's free faces can set its gap. The melt's height is fixed by an assumed volume for each oxide, which the added thickness mostly repeats.", "note": "This is one small glass. Its step scatters from glass to glass by 0.6 to 1.2 V, depending on the layer, so only the mean of many is a prediction. A state's shares are as the DFT code divides it among the atoms, and another division would give other shares.", "zero_of_the_shifts": "The blank only adds HfO₂ to HfO₂, which should shift nothing, yet its vacuum step lies 0.26 ± 0.05 V from that of the stack with no layer, for an unknown cause. So the zero of these shifts is unsure by about that much, and those from the blank were mostly more negative than the measured ones. This layer's mean shift is negative from the blank and positive from the stack with no layer, so the calculation doesn't show which way it moves a threshold.", "threshold_shift_of_all_cells_V": {"mean": -0.15, "standard_error": 0.069, "cells": 124, "mean_from_the_stack_with_no_layer": 0.107}, "r2SCAN": {"vacuum_step_hafnia_less_silica_eV": -1.395, "slab_gap_eV": 3.298, "highest_filled_state_shares": {"O": 0.95, "Si": 0.01, "Hf": 0.01, "Zr": 0.02, "Sn": 0.0}, "lowest_empty_state_shares": {"O": 0.52, "Si": 0.0, "Hf": 0.08, "Zr": 0.08, "Sn": 0.32}, "threshold_shift_V": -0.446, "largest_force_left_eV_per_angstrom": 0.116, "dopants": {"Sn": {"effective_coordination_number": 4.75, "oxygen_bond_angstrom": 2.031, "share_of_its_oxygens_on_Si": 0.2, "share_of_its_oxygens_on_Hf": 0.4}, "Zr": {"effective_coordination_number": 4.93, "oxygen_bond_angstrom": 2.07, "share_of_its_oxygens_on_Si": 0.3, "share_of_its_oxygens_on_Hf": 0.43}}, "Si_O_Si_bridges": 43, "oxygens_on_one_Si": 10, "O_O_bonds": 0}, "structure_from_the_learned_potentials": {"cell_angstrom": [10.5, 10.5, 29.0], "elements": "O Si O Si O O Si Si O Si O Si O O O O Si O O O O Si Si O O O Si O O O O O Si O O O O Si O O O O Si O O Si Si Si O O O Si O O Si O O O O O O Si Si O O O O O Si Si Si Si O Hf O O Hf O O O Hf Hf O O O Hf O Hf O Hf O O Hf O O O O Hf O O O O O Hf Hf O O Hf Hf O O Hf Hf O Hf O O Hf O O O O O O O O Hf O Hf O Hf O O O O O O Hf O O O Hf Hf Hf Zr Zr O Zr O O Sn O O Sn O O O O O O O O Zr O Zr O Zr O", "tags": "001110000111110001010111100110010101011101101011111100110110000000000011112222222112121111212222121111112121222222222121111222211122121211112111111111111111111111111111", "positions_angstrom": [[10.264, 2.8, 5.312], [2.263, 7.018, 6.856], [3.873, 4.068, 10.597], [5.876, 10.465, 16.562], [3.791, 8.139, 10.487], [3.798, 2.827, 8.101], [10.419, 5.594, 7.352], [8.931, 3.667, 5.82], [3.517, 6.931, 5.853], [4.493, 6.928, 13.702], [5.174, 1.791, 9.867], [3.847, 2.686, 9.734], [7.866, 0.553, 14.399], [5.56, 9.878, 10.838], [2.628, 7.058, 8.437], [5.298, 7.05, 7.677], [6.586, 6.3, 8.269], [7.369, 9.742, 16.52], [7.691, 7.498, 8.334], [8.836, 6.19, 10.338], [1.378, 5.684, 6.673], [10.383, 0.686, 12.283], [4.302, 9.187, 11.596], [9.46, 2.425, 9.814], [0.246, 0.208, 10.792], [4.754, 1.205, 6.16], [3.985, 2.627, 6.497], [7.454, 0.968, 10.158], [1.22, 1.571, 12.722], [5.816, 10.239, 8.13], [1.142, 0.468, 5.942], [4.68, 8.336, 12.914], [9.658, 3.0, 8.382], [3.201, 10.302, 12.048], [2.437, 2.69, 5.948], [2.236, 6.024, 10.842], [10.167, 6.987, 8.128], [7.53, 5.332, 10.907], [6.404, 5.673, 9.764], [5.461, 1.329, 15.753], [7.506, 3.908, 5.034], [1.23, 8.307, 10.37], [5.991, 0.416, 9.67], [3.308, 9.922, 7.252], [9.069, 1.722, 12.208], [5.055, 7.336, 6.09], [0.357, 9.5, 9.749], [9.029, 7.368, 9.218], [7.612, 3.674, 11.027], [8.991, 7.671, 14.998], [9.358, 8.872, 9.683], [3.071, 4.965, 11.722], [1.452, 8.335, 6.348], [1.031, 9.946, 8.348], [2.475, 7.367, 10.003], [2.699, 1.866, 10.558], [5.306, 8.948, 5.866], [1.96, 4.296, 12.731], [7.209, 5.897, 12.362], [5.923, 6.235, 5.224], [10.247, 4.506, 8.534], [1.723, 9.815, 6.927], [6.281, 4.722, 5.796], [6.855, 5.044, 7.285], [4.933, 3.802, 5.867], [8.547, 2.899, 7.203], [9.44, 5.187, 6.13], [0.447, 2.175, 7.797], [0.943, 2.064, 6.227], [4.836, 10.209, 6.824], [2.775, 1.374, 12.125], [8.271, 2.196, 10.843], [2.318, 10.18, 18.304], [0.612, 9.046, 18.156], [0.682, 6.334, 23.902], [0.677, 8.776, 23.964], [9.432, 2.388, 23.541], [2.428, 6.383, 21.944], [4.178, 6.333, 23.901], [2.429, 1.135, 21.96], [2.428, 7.629, 23.533], [4.185, 3.983, 18.47], [9.115, 7.686, 17.998], [9.428, 9.108, 22.151], [5.782, 6.643, 14.618], [5.931, 2.388, 23.541], [5.969, 8.062, 18.427], [5.955, 1.523, 19.811], [0.644, 5.248, 20.34], [2.51, 6.59, 19.84], [5.926, 6.387, 21.943], [10.15, 2.152, 15.061], [0.681, 4.97, 22.426], [2.429, 3.853, 22.144], [7.68, 8.776, 23.966], [0.68, 3.532, 23.96], [7.613, 0.045, 20.275], [9.429, 7.631, 23.534], [0.889, 7.504, 16.766], [4.138, 5.205, 20.223], [4.145, 7.764, 20.183], [7.698, 5.243, 20.174], [9.088, 4.262, 13.995], [9.374, 6.507, 19.822], [4.179, 10.222, 22.442], [2.285, 5.097, 18.337], [9.432, 6.383, 21.947], [0.718, 3.832, 18.829], [7.68, 10.224, 22.444], [5.931, 3.858, 22.147], [7.68, 1.09, 23.919], [2.43, 2.385, 23.542], [0.679, 10.222, 22.442], [9.433, 3.854, 22.142], [7.683, 4.97, 22.423], [0.683, 1.088, 23.918], [4.177, 8.774, 23.962], [9.516, 1.252, 19.82], [4.18, 1.088, 23.917], [5.797, 2.816, 18.212], [4.073, 2.506, 19.955], [0.297, 10.196, 16.281], [0.712, 10.477, 20.308], [5.93, 9.112, 22.154], [7.683, 3.532, 23.956], [5.93, 1.139, 21.96], [5.928, 7.63, 23.533], [0.74, 7.685, 19.66], [7.658, 9.181, 18.663], [10.197, 2.231, 17.987], [4.179, 4.969, 22.425], [2.428, 9.108, 22.151], [0.717, 2.518, 20.292], [9.43, 1.134, 21.961], [7.77, 7.773, 20.158], [7.678, 6.335, 23.897], [4.184, 10.486, 20.205], [2.418, 1.177, 19.837], [2.26, 2.45, 18.084], [5.95, 0.178, 18.268], [4.179, 3.531, 23.958], [7.503, 4.022, 18.108], [4.199, 9.112, 18.522], [5.943, 6.622, 19.852], [2.527, 6.223, 16.386], [9.626, 6.414, 16.381], [9.454, 10.184, 18.513], [4.399, 2.822, 14.949], [2.18, 2.557, 15.255], [10.118, 10.006, 13.323], [7.268, 5.422, 14.274], [4.596, 9.504, 16.55], [3.916, 4.34, 16.344], [0.973, 1.574, 16.534], [3.222, 6.957, 14.733], [4.191, 5.695, 12.653], [3.805, 2.145, 13.125], [7.865, 5.36, 16.248], [3.111, 7.448, 17.954], [0.786, 5.129, 15.671], [7.904, 2.702, 16.69], [5.838, 5.281, 18.319], [8.064, 2.451, 14.814], [6.282, 3.609, 14.356], [0.654, 3.718, 14.157], [9.564, 5.028, 18.262], [9.13, 9.696, 15.037], [7.866, 2.53, 19.614]]}, "structure_after_r2SCAN": {"cell_angstrom": [10.5, 10.5, 29.0], "elements": "O Si O Si O O Si Si O Si O Si O O O O Si O O O O Si Si O O O Si O O O O O Si O O O O Si O O O O Si O O Si Si Si O O O Si O O Si O O O O O O Si Si O O O O O Si Si Si Si O Hf O O Hf O O O Hf Hf O O O Hf O Hf O Hf O O Hf O O O O Hf O O O O O Hf Hf O O Hf Hf O O Hf Hf O Hf O O Hf O O O O O O O O Hf O Hf O Hf O O O O O O Hf O O O Hf Hf Hf Zr Zr O Zr O O Sn O O Sn O O O O O O O O Zr O Zr O Zr O", "tags": "001110000111110001010111100110010101011101101011111100110110000000000011112222222112121111212222121111112121222222222121111222211122121211112111111111111111111111111111", "positions_angstrom": [[10.264, 2.8, 5.312], [2.263, 7.018, 6.856], [3.863, 4.004, 10.53], [5.85, 10.137, 16.21], [3.847, 8.033, 10.473], [3.798, 2.827, 8.101], [10.419, 5.594, 7.352], [8.931, 3.667, 5.82], [3.517, 6.931, 5.853], [4.511, 6.832, 13.597], [5.182, 1.75, 9.87], [3.848, 2.625, 9.7], [7.871, 0.292, 14.158], [5.584, 9.836, 10.821], [2.628, 7.058, 8.437], [5.298, 7.05, 7.677], [6.586, 6.3, 8.269], [7.328, 9.377, 16.177], [7.691, 7.498, 8.334], [8.83, 6.137, 10.302], [1.378, 5.684, 6.673], [10.365, 0.598, 12.189], [4.343, 9.102, 11.562], [9.466, 2.435, 9.816], [0.213, 0.23, 10.675], [4.754, 1.205, 6.16], [3.985, 2.627, 6.497], [7.469, 0.935, 10.133], [1.222, 1.471, 12.598], [5.816, 10.239, 8.13], [1.142, 0.468, 5.942], [4.762, 8.278, 12.884], [9.658, 3.0, 8.382], [3.174, 10.172, 11.951], [2.437, 2.69, 5.948], [2.209, 5.975, 10.797], [10.167, 6.987, 8.128], [7.52, 5.295, 10.87], [6.388, 5.657, 9.75], [5.457, 1.022, 15.433], [7.506, 3.908, 5.034], [1.278, 8.317, 10.38], [6.001, 0.386, 9.663], [3.308, 9.922, 7.252], [9.07, 1.678, 12.174], [5.055, 7.336, 6.09], [0.364, 9.46, 9.726], [9.026, 7.338, 9.215], [7.589, 3.637, 11.0], [8.933, 7.303, 14.685], [9.373, 8.821, 9.714], [3.086, 4.914, 11.637], [1.452, 8.335, 6.348], [1.031, 9.946, 8.348], [2.487, 7.335, 10.001], [2.677, 1.76, 10.427], [5.306, 8.948, 5.866], [2.026, 4.188, 12.64], [7.234, 5.868, 12.321], [5.923, 6.235, 5.224], [10.247, 4.506, 8.534], [1.723, 9.815, 6.927], [6.281, 4.722, 5.796], [6.855, 5.044, 7.285], [4.933, 3.802, 5.867], [8.547, 2.899, 7.203], [9.44, 5.187, 6.13], [0.447, 2.175, 7.797], [0.943, 2.064, 6.227], [4.836, 10.209, 6.824], [2.765, 1.244, 11.973], [8.263, 2.172, 10.809], [2.298, 9.883, 17.931], [0.582, 8.74, 17.851], [0.662, 5.981, 23.54], [0.657, 8.423, 23.602], [9.412, 2.035, 23.179], [2.408, 6.03, 21.582], [4.158, 5.98, 23.539], [2.409, 0.783, 21.598], [2.408, 7.276, 23.171], [4.16, 3.657, 18.174], [9.099, 7.355, 17.67], [9.408, 8.755, 21.789], [5.735, 6.456, 14.56], [5.911, 2.035, 23.18], [5.93, 7.747, 18.093], [5.948, 1.186, 19.46], [0.627, 4.902, 19.991], [2.484, 6.27, 19.512], [5.906, 6.034, 21.581], [10.147, 1.883, 14.787], [0.661, 4.618, 22.064], [2.409, 3.501, 21.782], [7.66, 8.423, 23.604], [0.66, 3.18, 23.598], [7.579, -0.302, 19.919], [9.409, 7.279, 23.172], [0.842, 7.186, 16.46], [4.107, 4.874, 19.897], [4.118, 7.443, 19.848], [7.679, 4.898, 19.805], [9.101, 4.118, 13.905], [9.365, 6.176, 19.47], [4.159, 9.87, 22.08], [2.278, 4.778, 18.026], [9.412, 6.031, 21.585], [0.711, 3.504, 18.481], [7.66, 9.871, 22.082], [5.911, 3.506, 21.785], [7.66, 0.738, 23.557], [2.41, 2.033, 23.18], [0.659, 9.87, 22.081], [9.413, 3.501, 21.78], [7.663, 4.617, 22.061], [0.663, 0.736, 23.556], [4.157, 8.421, 23.6], [9.488, 0.925, 19.462], [4.16, 0.735, 23.555], [5.779, 2.506, 17.883], [4.059, 2.17, 19.629], [0.252, 9.867, 15.956], [0.699, 10.118, 19.923], [5.91, 8.759, 21.792], [7.663, 3.18, 23.595], [5.91, 0.787, 21.598], [5.908, 7.277, 23.171], [0.709, 7.345, 19.327], [7.633, 8.832, 18.315], [10.201, 1.877, 17.652], [4.159, 4.617, 22.063], [2.408, 8.756, 21.789], [0.698, 2.18, 19.948], [9.41, 0.782, 21.599], [7.746, 7.429, 19.811], [7.658, 5.983, 23.535], [4.167, 10.15, 19.848], [2.403, 0.855, 19.487], [2.265, 2.138, 17.753], [5.931, -0.141, 17.906], [4.159, 3.178, 23.596], [7.466, 3.742, 17.814], [4.171, 8.798, 18.175], [5.913, 6.31, 19.51], [2.512, 5.932, 16.098], [9.635, 6.06, 16.061], [9.413, 9.857, 18.162], [4.42, 2.584, 14.72], [2.188, 2.261, 15.003], [10.128, 9.827, 13.11], [7.226, 5.248, 14.173], [4.567, 9.18, 16.2], [3.901, 4.091, 16.046], [0.973, 1.227, 16.209], [3.163, 6.817, 14.51], [4.254, 5.648, 12.488], [3.846, 2.027, 12.885], [7.781, 5.133, 16.121], [3.055, 7.158, 17.645], [0.817, 4.799, 15.47], [7.914, 2.422, 16.401], [5.778, 4.97, 18.004], [8.058, 2.206, 14.533], [6.285, 3.407, 14.13], [0.654, 3.466, 13.929], [9.574, 4.691, 17.932], [9.065, 9.356, 14.751], [7.85, 2.187, 19.285]]}, "run_times": ["melt and quench of 2 cells with the learned potential PET-MAD, 64 runs (168 atoms): 4,384 to 7,392 s each on 4 vCPUs (AMD EPYC).", "r²SCAN relaxation, 128 runs (168 atoms): 112 to 1,447 s each on 16 vCPUs (AMD EPYC, Intel Xeon).", "HSE06 single point, 4 runs (168 atoms): 461 to 690 s each on 16 vCPUs (AMD EPYC, Intel Xeon)."]}